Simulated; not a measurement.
{"material": "amorphous SiO₂/largely crystalline HfO₂ with an oxide layer of 50% B and 50% La", "family": "dipole layers between amorphous silica and largely crystalline hafnia", "design": {"dopant": "B", "codopant": "La", "share": 50}, "added_cations_1e14_per_cm2": {"B": 3.63, "La": 3.63}, "method": "Learned potentials made this structure. NEP89 quenched the two films, and PET-MAD relaxed them, and then, with every mass set to 25 u, melted the middle of the stack at 5000 K, held it at 3200 K for 4.5 ps, cooled it to 1400 K in 9 ps and then to 100 K, and relaxed it. r²SCAN at 500 eV (PAW, Γ point, dipole correction) then relaxed it for up to 12 steps, towards 0.12 eV/Å. Atoms tagged 0 stayed where the potentials put them, and those tagged 2 moved as one body. The undoped stacks' and crystalline oxides' values were calculated beforehand in the DFT code, with the same PAW files. A threshold shift is the vacuum step of a blank, which is the same stack with a layer of HfO₂, less this stack's.", "check_against_measurements": "This method missed its check: for six elements, differences between mean shifts were 0.32 V off, where 0.25 was allowed and predicting no change gives 0.44. That supports a large change's direction, and not its size. The other quantities are unchecked.", "limits": "There is no silicon channel, gate metal or fixed charge, and the layer was put at the interface by hand. The potentials have no explicit long-range electrostatics. PET-MAD's energies favour large dipoles more than r²SCAN's do, so it probably exaggerates differences between layers. The slab's free faces can set its gap. The melt's height is fixed by an assumed volume for each oxide, which the added thickness mostly repeats.", "note": "This is one small glass. Its step scatters from glass to glass by 0.6 to 1.2 V, depending on the layer, so only the mean of many is a prediction. A state's shares are as the DFT code divides it among the atoms, and another division would give other shares.", "zero_of_the_shifts": "The blank only adds HfO₂ to HfO₂, which should shift nothing, yet its vacuum step lies 0.26 ± 0.05 V from that of the stack with no layer, for an unknown cause. So the zero of these shifts is unsure by about that much, and those from the blank were mostly more negative than the measured ones.", "threshold_shift_of_all_cells_V": {"mean": -0.439, "standard_error": 0.071, "cells": 127, "mean_from_the_stack_with_no_layer": -0.179}, "r2SCAN": {"vacuum_step_hafnia_less_silica_eV": -1.354, "slab_gap_eV": 4.262, "highest_filled_state_shares": {"O": 0.95, "Si": 0.03, "Hf": 0.0, "B": 0.0, "La": 0.01}, "lowest_empty_state_shares": {"O": 0.4, "Si": 0.0, "Hf": 0.6, "B": 0.0, "La": 0.0}, "threshold_shift_V": -0.649, "largest_force_left_eV_per_angstrom": 0.114, "dopants": {"B": {"effective_coordination_number": 2.91, "oxygen_bond_angstrom": 1.37, "share_of_its_oxygens_on_Si": 0.58, "share_of_its_oxygens_on_Hf": 0.25}, "La": {"effective_coordination_number": 4.88, "oxygen_bond_angstrom": 2.425, "share_of_its_oxygens_on_Si": 0.83, "share_of_its_oxygens_on_Hf": 0.28}}, "Si_O_Si_bridges": 38, "oxygens_on_one_Si": 21, "O_O_bonds": 0}, "structure_from_the_learned_potentials": {"cell_angstrom": [10.5, 10.5, 30.0], "elements": "O O Si O Si Si Si O O O O Si O O O O O O O Si O Si O Si O Si Si O O Si O Si O O O O O Si O O Si O Si Si O O Si O O O O Si Si O O O Si O Si O O O O O O O O Si O Si Si O Hf O O Hf O Hf O O Hf O Hf O O O O O Hf Hf O O Hf O O O O Hf O O Hf O O O O O O O Hf Hf O O O O Hf O Hf O Hf Hf O O Hf Hf Hf O O Hf O O Hf O Hf O O O O Hf O Hf O O O O O B B O La O La O B La O La O O O O B O O O", "tags": "01110001101101101001010101101101101111000100010111111011000110001001110122111111122221211221121121211211112212212122222112221121222221112211212111111111111111111111", "positions_angstrom": [[1.367, 3.552, 9.354], [2.596, 4.332, 11.725], [6.775, 5.026, 9.885], [8.169, 10.264, 17.172], [2.68, 0.043, 7.559], [1.785, 3.06, 7.858], [7.221, 2.867, 6.243], [6.739, 8.127, 16.437], [8.842, 9.294, 11.313], [1.906, 1.447, 7.791], [6.552, 8.254, 11.561], [5.108, 7.155, 11.719], [5.672, 4.278, 8.946], [0.484, 5.646, 13.16], [2.885, 5.214, 14.442], [3.459, 10.0, 8.905], [3.133, 10.166, 12.644], [0.466, 3.497, 6.933], [2.461, 7.602, 8.885], [0.377, 1.988, 17.255], [6.526, 1.433, 5.842], [0.574, 7.263, 13.146], [8.234, 2.994, 7.595], [7.301, 9.555, 10.912], [9.153, 5.465, 6.865], [3.495, 4.705, 13.053], [7.226, 0.908, 13.182], [6.089, 9.77, 7.076], [0.067, 3.814, 11.647], [6.725, 9.527, 17.265], [8.081, 5.749, 9.184], [10.432, 9.134, 11.14], [5.978, 6.142, 10.699], [5.876, 3.805, 6.456], [1.586, 0.994, 14.183], [0.323, 7.636, 11.585], [4.487, 5.828, 12.498], [1.514, 3.374, 11.01], [10.291, 7.312, 8.178], [7.688, 7.738, 7.654], [4.943, 3.433, 7.767], [8.241, 2.14, 12.809], [8.811, 6.591, 7.986], [9.366, 3.856, 6.713], [3.839, 0.305, 6.412], [3.902, 7.998, 10.958], [5.399, 0.698, 6.808], [1.865, 1.846, 11.508], [6.67, 6.158, 14.919], [1.257, 6.1, 17.193], [4.825, 8.091, 13.227], [6.662, 6.397, 16.504], [7.764, 3.64, 12.387], [5.242, 8.067, 8.866], [7.424, 3.861, 10.831], [9.915, 7.979, 14.014], [3.756, 8.474, 9.437], [8.5, 3.417, 5.324], [6.584, 8.789, 8.243], [2.089, 7.773, 13.516], [4.15, 3.199, 13.479], [1.533, 9.385, 7.263], [3.312, 3.668, 7.556], [7.314, 9.8, 9.292], [6.747, 0.34, 11.72], [0.505, 9.265, 9.656], [5.182, 1.82, 7.998], [1.793, 0.651, 12.625], [5.85, 1.597, 13.864], [3.392, 8.807, 13.537], [1.046, 8.33, 8.442], [0.534, 10.221, 12.17], [8.432, 9.704, 23.142], [4.934, 0.64, 24.669], [6.676, 4.179, 19.084], [1.588, 0.14, 19.269], [6.688, 1.336, 19.103], [4.986, 5.524, 19.269], [8.377, 9.474, 20.944], [4.993, 9.447, 20.952], [10.169, 2.935, 20.534], [10.179, 5.572, 22.861], [1.427, 4.453, 23.146], [3.182, 0.316, 22.858], [3.18, 5.564, 22.851], [1.374, 0.639, 17.187], [10.182, 0.321, 22.85], [3.612, 2.954, 16.656], [1.39, 5.491, 19.229], [6.682, 7.04, 24.243], [1.43, 0.638, 24.67], [4.822, 4.201, 20.923], [4.939, 0.247, 19.334], [1.427, 3.08, 24.62], [6.611, 6.706, 19.116], [10.103, 4.428, 19.152], [4.926, 3.082, 24.624], [8.319, 5.483, 19.16], [3.179, 3.038, 22.664], [10.253, 6.996, 18.674], [6.712, 2.802, 20.554], [8.429, 5.892, 24.676], [10.248, 9.662, 19.156], [1.517, 4.186, 20.925], [1.492, 9.414, 21.006], [10.058, 1.726, 18.69], [10.18, 8.295, 22.663], [6.68, 8.293, 22.659], [6.694, 8.031, 20.596], [10.181, 7.042, 24.248], [4.931, 5.89, 24.665], [3.208, 6.58, 18.991], [10.182, 3.045, 22.662], [8.395, 4.189, 21.016], [3.182, 7.037, 24.239], [3.181, 8.29, 22.655], [10.182, 1.788, 24.244], [6.682, 0.321, 22.852], [6.682, 1.786, 24.248], [3.207, 2.776, 20.555], [8.548, 1.694, 20.731], [8.432, 0.639, 24.67], [1.431, 9.704, 23.141], [3.181, 1.787, 24.248], [10.187, 8.158, 20.519], [3.183, 4.064, 18.779], [8.43, 8.334, 24.616], [3.178, 7.997, 20.541], [4.93, 8.332, 24.613], [8.433, 3.08, 24.618], [4.93, 4.449, 23.145], [6.682, 5.568, 22.854], [8.431, 4.456, 23.148], [4.928, 1.675, 20.849], [5.351, 10.397, 17.15], [8.537, 6.941, 20.64], [1.433, 8.332, 24.614], [4.932, 9.703, 23.142], [6.711, 9.298, 18.937], [8.48, 0.273, 19.263], [1.433, 5.891, 24.672], [7.853, 10.254, 14.105], [6.676, 3.042, 22.667], [1.352, 6.908, 20.677], [9.937, 1.906, 16.005], [10.158, 4.752, 12.556], [5.466, 2.9, 13.51], [3.46, 9.128, 15.13], [3.171, 6.745, 15.982], [4.91, 6.913, 20.838], [10.126, 10.178, 15.407], [3.197, 9.374, 19.039], [0.406, 7.199, 17.411], [7.555, 7.819, 13.823], [3.296, 1.399, 18.975], [3.589, 0.952, 15.608], [1.394, 3.239, 17.56], [1.384, 1.666, 20.614], [8.003, 5.822, 17.191], [5.194, 5.97, 17.126], [2.789, 3.338, 17.602], [8.817, 4.788, 12.878], [0.412, 8.274, 16.648], [6.38, 3.847, 13.204]]}, "structure_after_r2SCAN": {"cell_angstrom": [10.5, 10.5, 30.0], "elements": "O O Si O Si Si Si O O O O Si O O O O O O O Si O Si O Si O Si Si O O Si O Si O O O O O Si O O Si O Si Si O O Si O O O O Si Si O O O Si O Si O O O O O O O O Si O Si Si O Hf O O Hf O Hf O O Hf O Hf O O O O O Hf Hf O O Hf O O O O Hf O O Hf O O O O O O O Hf Hf O O O O Hf O Hf O Hf Hf O O Hf Hf Hf O O Hf O O Hf O Hf O O O O Hf O Hf O O O O O B B O La O La O B La O La O O O O B O O O", "tags": "01110001101101101001010101101101101111000100010111111011000110001001110122111111122221211221121121211211112212212122222112221121222221112211212111111111111111111111", "positions_angstrom": [[1.367, 3.552, 9.354], [2.729, 4.41, 11.657], [6.754, 5.066, 9.885], [8.432, 10.815, 17.093], [2.68, 0.043, 7.559], [1.785, 3.06, 7.858], [7.221, 2.867, 6.243], [7.03, 8.6, 16.436], [8.909, 9.223, 11.324], [1.906, 1.447, 7.791], [6.596, 8.3, 11.53], [5.155, 7.236, 11.731], [5.672, 4.278, 8.946], [0.61, 5.776, 13.182], [2.927, 5.214, 14.406], [3.459, 10.0, 8.905], [3.168, 10.229, 12.481], [0.466, 3.497, 6.933], [2.461, 7.602, 8.885], [0.714, 2.524, 17.15], [6.526, 1.433, 5.842], [0.746, 7.391, 13.211], [8.234, 2.994, 7.595], [7.382, 9.574, 10.898], [9.153, 5.465, 6.865], [3.578, 4.764, 13.02], [7.382, 1.06, 13.119], [6.089, 9.77, 7.076], [0.189, 3.937, 11.676], [7.009, 10.041, 17.205], [8.081, 5.749, 9.184], [10.519, 9.2, 11.169], [5.95, 6.188, 10.675], [5.876, 3.805, 6.456], [1.758, 1.17, 14.085], [0.56, 7.765, 11.641], [4.592, 5.928, 12.594], [1.596, 3.462, 10.992], [10.291, 7.312, 8.178], [7.688, 7.738, 7.654], [4.943, 3.433, 7.767], [8.378, 2.297, 12.749], [8.811, 6.591, 7.986], [9.366, 3.856, 6.713], [3.839, 0.305, 6.412], [3.917, 8.019, 10.96], [5.399, 0.698, 6.808], [1.966, 1.936, 11.43], [6.78, 6.568, 14.961], [1.657, 6.807, 17.11], [4.897, 8.216, 13.201], [6.951, 6.884, 16.533], [7.87, 3.805, 12.397], [5.242, 8.067, 8.866], [7.418, 3.942, 10.863], [10.084, 8.145, 14.023], [3.756, 8.474, 9.437], [8.5, 3.417, 5.324], [6.584, 8.789, 8.243], [2.258, 7.891, 13.621], [4.293, 3.285, 13.427], [1.533, 9.385, 7.263], [3.312, 3.668, 7.556], [7.314, 9.8, 9.292], [6.918, 0.395, 11.7], [0.505, 9.265, 9.656], [5.182, 1.82, 7.998], [1.88, 0.757, 12.542], [5.995, 1.716, 13.778], [3.508, 9.006, 13.511], [1.046, 8.33, 8.442], [0.548, 10.388, 12.128], [8.774, 10.345, 23.074], [5.276, 1.28, 24.601], [7.019, 4.77, 19.061], [1.907, 0.753, 19.231], [7.019, 1.924, 19.031], [5.328, 6.123, 19.272], [8.7, 10.105, 20.87], [5.332, 10.079, 20.894], [10.514, 3.546, 20.46], [10.521, 6.213, 22.792], [1.769, 5.094, 23.078], [3.524, 0.957, 22.789], [3.522, 6.204, 22.783], [1.714, 1.177, 17.12], [10.524, 0.962, 22.781], [3.963, 3.364, 16.614], [1.73, 6.127, 19.155], [7.024, 7.68, 24.174], [1.772, 1.279, 24.602], [5.137, 4.815, 20.882], [5.264, 0.85, 19.273], [1.769, 3.721, 24.552], [6.963, 7.295, 19.068], [10.461, 5.011, 19.068], [5.269, 3.722, 24.556], [8.673, 6.077, 19.121], [3.521, 3.678, 22.596], [10.577, 7.561, 18.614], [7.059, 3.385, 20.488], [8.771, 6.532, 24.608], [10.572, 10.254, 19.09], [1.869, 4.824, 20.853], [1.821, 10.042, 20.948], [10.421, 2.3, 18.608], [10.522, 8.935, 22.595], [7.023, 8.934, 22.591], [7.034, 8.639, 20.539], [10.523, 7.683, 24.18], [5.273, 6.531, 24.597], [3.553, 7.144, 19.022], [10.524, 3.686, 22.594], [8.753, 4.81, 20.949], [3.524, 7.677, 24.171], [3.523, 8.93, 22.587], [10.524, 2.429, 24.176], [7.025, 0.961, 22.784], [7.024, 2.427, 24.179], [3.534, 3.396, 20.488], [8.895, 2.308, 20.635], [8.774, 1.279, 24.602], [1.773, 10.344, 23.073], [3.523, 2.427, 24.18], [10.514, 8.769, 20.457], [3.502, 4.624, 18.668], [8.772, 8.974, 24.547], [3.516, 8.608, 20.488], [5.272, 8.972, 24.545], [8.775, 3.721, 24.549], [5.272, 5.089, 23.077], [7.024, 6.208, 22.786], [8.773, 5.096, 23.079], [5.266, 2.297, 20.772], [5.627, 10.893, 17.073], [8.876, 7.557, 20.595], [1.775, 8.973, 24.546], [5.274, 10.343, 23.073], [7.016, 9.879, 18.876], [8.808, 0.872, 19.172], [1.775, 6.532, 24.603], [8.048, 10.476, 14.086], [7.018, 3.682, 22.598], [1.668, 7.536, 20.619], [10.252, 2.409, 15.92], [10.284, 4.898, 12.563], [5.619, 3.032, 13.489], [3.668, 9.442, 15.056], [3.61, 6.853, 15.717], [5.269, 7.546, 20.81], [10.276, 10.647, 15.33], [3.518, 9.976, 18.994], [0.697, 7.807, 17.334], [7.774, 8.075, 13.759], [3.604, 1.988, 18.949], [3.772, 1.297, 15.593], [1.733, 3.781, 17.419], [1.706, 2.291, 20.574], [8.327, 6.32, 17.136], [5.504, 6.431, 17.169], [3.132, 3.834, 17.518], [8.927, 4.968, 12.827], [0.503, 8.869, 16.591], [6.538, 4.004, 13.3]]}, "run_times": ["melt and quench of 2 cells with the learned potential PET-MAD, 64 runs (164 atoms): 2,577 to 6,967 s each on 4 vCPUs (AMD EPYC, Intel Xeon).", "r²SCAN relaxation, 128 runs (164 atoms): 108 to 1,309 s each on 16 vCPUs (AMD EPYC, Intel Xeon).", "HSE06 single point, 4 runs (164 atoms): 462 to 639 s each on 16 vCPUs (AMD EPYC)."]}